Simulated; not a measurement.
{"formula": "Np2Sb", "space_group": "P6_3/mmc", "property": "plasma frequency and Fermi velocity", "method": {"name": "r²SCAN", "program": "The DFT code and BoltzTraP2 26.3.1", "known_error": "In our tests on 28 metals, its plasma frequencies missed the measured ones by 13% in the median and were mostly too high, most of all in the magnets Fe and FeSn, at 1.7 and 2.6 times the measured."}, "notes": ["BoltzTraP2 interpolated the bands from 148 irreducible k-points. The sums over the Fermi surface are at 300 K, without spin–orbit coupling. The plasma frequency is Drude's, unscreened. All electrons are taken to have one mean free path λ, which isn't calculated. Correlations that make electrons heavier are left out.", "In reality an actinide's 5f bands are much changed by spin–orbit coupling and by correlation, which are left out, so these figures are only a rough guide wherever those bands reach the Fermi level.", "These are the figures of the magnetic order that is given, and can change much with that order.", "The remaining notes are on the crystal's structure and ground state.", "A partly filled 5f shell has several states in r²SCAN, and a calculation can end in one that is up to 0.1 eV per atom above the lowest, with another gap and another ranking of the magnetic orders. In our tests, r²SCAN's volumes for metals with moments on uranium, plutonium or americium ran from 6% too small to 15% too large.", "The ground state's moments on neptunium are the spins alone, without the orbital moments that spin–orbit coupling brings. The real moments on neptunium, and their order, may be quite different, and in many such metals they vanish.", "DFT can miss strong correlation in the 5f bands of neptunium, so the real states at the Fermi level may be quite different."], "caution": "The crystal's structure or ground state is in some doubt; see the notes after the results.", "structure": {"cell": {"a": 3.593, "c": 11.816}, "sites": [["Np", "4f", "1/3", "2/3", 0.0545], ["Sb", "2b", 0, 0, 0.25]], "relaxed_in": "r²SCAN", "starting_structure": "a guess, made by putting other elements into another crystal's structure, and relaxing or resizing it with learned potentials"}, "values": {"plasma_frequency_eV": 2.4, "rms_fermi_velocity_1e5_m_per_s": 1.8, "resistivity_times_mean_free_path_1e-16_ohm_m2": 16.0, "lowest_plasma_frequency_eV": 1.9, "highest_plasma_frequency_eV": 2.62, "resistivity_times_mean_free_path_along_best_axis_1e-16_ohm_m2": 13.1, "resistivity_times_mean_free_path_along_worst_axis_1e-16_ohm_m2": 29.5}, "ground_state": {"method": "r²SCAN", "program": "dft", "energy_above_hull_meV_per_atom": 372, "magnetic_order": "antiferromagnetic"}, "notes_on_the_results": {"notes": ["The plasma frequency is 2.62 eV in the ab plane and 1.90 along c, with a root mean square of 2.40. On their own k-mesh, these sums have 1.51 states per eV and atom at the Fermi level.", "The resistivity times λ is 13.1 × 10⁻¹⁶ Ω m² in the ab plane and 29.5 along c, with a harmonic mean of 16.0.", "The remaining notes are on the crystal's structure and ground state.", "Another structure of this formula, one built by analogy in space group C2/m, lies 284 meV per atom below the crystal.", "Only some starts reach its moments, and DFT often gives such a metal moments that the real one lacks, so this one's may not be real.", "Spin–orbit coupling takes the ground state's density of states at the Fermi level from 1.47 to 1.93 per eV per atom. So large a change may come from a sharp peak, and is then unreliable.", "The moments vanish in a run with spin–orbit coupling, so the magnetic order that is given may exist only without it."]}, "run_times": {"this_property": ["r²SCAN single point with band energies, 3 runs (6 atoms, 980 k-points, spin-polarised): from 47 s (bands at 320 k-points) to 95 s (bands at 148 k-points) on 16 vCPUs, summing to 3.8 min.", "BoltzTraP2, band interpolation and Boltzmann transport, 2 runs (6 atoms, 20 bands): 8 s (63 irreducible k-points) and 8 s (148 irreducible k-points) on 4 vCPUs (Intel Xeon).", "Together these used 62 vCPU-minutes."]}}